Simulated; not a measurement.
{"material": "amorphous Si₀.₉La₀.₁O₁.₄₂N₀.₃₅ on GaAs", "family": "amorphous insulators on silicon, germanium and other cubic channels", "design": {"channel": "GaAs", "host": "Si", "guest": "La", "share": 0.1, "nitrogen": 0.2}, "what": "one cell of amorphous Si₀.₉La₀.₁O₁.₄₂N₀.₃₅", "formula": "La4N14O57Si36", "method": "Quenched from the melt with the learned potential PET-MAD, which also gave the vibrations, and relaxed with its cell in r²SCAN (our DFT code). The gap with vibrations is from one snapshot, so its difference from the gap at rest is noisy. A gap is at Γ. It passes over one filled level for every 20 anions, and up to as many empty ones that are spread over fewer than ten atoms. The optical permittivity is from r²SCAN in VASP.", "check_against_measurements": {"summary": "This method failed its check, against internal photoemission from one group on 12 channels and photoemission from seven groups on silicon. Between channels, a change in the insulator's conduction edge over the channel's valence edge was 0.68 eV off (root mean square), where 0.5 was allowed and predicting no change gives 0.70. A change of insulator was 0.69 eV off for electrons, against 0.64, and 0.87 for holes, against 0.92. Without silica, both were about twice as far off as predicting no change. Against internal photoemission, the conduction edges of insulators other than silica lay 0.5 eV too low on silicon, on average, and 0.5 eV too high on germanium. Barriers for holes were 0.7 eV too high on average, and Al₂O₃'s and HfO₂'s on silicon 0.9 to 2.3 eV too high. Nine of the alloy channels weren't compared, SiGe among them. The channel's gap, which the barrier for electrons subtracts, is unchecked, as are the density, the permittivity and the bonds.", "properties": {}}, "caveats": ["By our own rule, a cell is partly crystallised if its cations' strongest Bragg peak is over half a perfect crystal's. Glassy ones have 0.15 to 0.4 of it, and some lie between.", "The hybrid's gaps of these glasses can miss those of real films by about 2 eV either way. Silica's is 9.9 eV against a measured 8.9 (Afanas'ev and Stesmans, 2000)."], "quench_ps": 13.8, "partly_crystallised": false, "density_g_cm3": 2.819, "optical_permittivity_zz": 2.611, "gap_ev": {"r2scan": 3.905, "hse06": 5.234, "dielectric_dependent_pbe0": 7.225, "dielectric_dependent_pbe0_with_vibrations": 6.86}, "cations": {"La": {"anions_around": 5.25, "median_bond_angstrom": 2.564}, "Si": {"anions_around": 4.0, "median_bond_angstrom": 1.64}}, "largest_force_left_ev_angstrom": 0.057, "structure_from_learned_potential": {"lattice_angstrom": [[11.65, 0.0, 0.0], [0.0, 11.65, 0.0], [0.0, 0.0, 11.65]], "sites_fractional": [["Si", 0.7401, 0.821, 0.5401], ["O", 0.3068, 0.0981, 0.1085], ["O", 0.984, 0.4265, 0.7621], ["Si", 0.6764, 0.9089, 0.137], ["Si", 0.3641, 0.0631, 0.6541], ["Si", 0.0716, 0.6805, 0.5594], ["O", 0.5341, 0.5358, 0.1019], ["Si", 0.9641, 0.8859, 0.8747], ["Si", 0.0352, 0.6415, 0.3066], ["O", 0.2082, 0.2566, 0.2157], ["Si", 0.8155, 0.5264, 0.2369], ["O", 0.2253, 0.7063, 0.9457], ["O", 0.4536, 0.6197, 0.8663], ["Si", 0.9472, 0.1819, 0.2347], ["Si", 0.6488, 0.4158, 0.3821], ["Si", 0.6965, 0.553, 0.5916], ["O", 0.7844, 0.0937, 0.6703], ["O", 0.4396, 0.962, 0.3809], ["Si", 0.3361, 0.6414, 0.5412], ["O", 0.3451, 0.5119, 0.2033], ["O", 0.595, 0.8472, 0.0357], ["O", 0.2068, 0.6711, 0.581], ["N", 0.605, 0.8815, 0.5185], ["Si", 0.7077, 0.4708, 0.8094], ["O", 0.3293, 0.5729, 0.4207], ["O", 0.1054, 0.1449, 0.9024], ["La", 0.7161, 0.2592, 0.9898], ["O", 0.8836, 0.9985, 0.8478], ["O", 0.9558, 0.5476, 0.2395], ["N", 0.4688, 0.0226, 0.9584], ["O", 0.9489, 0.2358, 0.6705], ["O", 0.1855, 0.4207, 0.3604], ["N", 0.6176, 0.5366, 0.7146], ["O", 0.3975, 0.9295, 0.6399], ["Si", 0.2217, 0.0957, 0.8461], ["Si", 0.4666, 0.435, 0.1849], ["O", 0.4093, 0.754, 0.5093], ["O", 0.0354, 0.8123, 0.5369], ["N", 0.0556, 0.8735, 0.9878], ["O", 0.3983, 0.5743, 0.6447], ["Si", 0.1346, 0.2985, 0.3242], ["O", 0.8369, 0.1811, 0.4713], ["O", 0.0333, 0.8817, 0.7488], ["N", 0.288, 0.8681, 0.0894], ["Si", 0.4973, 0.6178, 0.7361], ["Si", 0.0354, 0.2319, 0.9846], ["O", 0.0128, 0.7714, 0.2729], ["O", 0.5553, 0.2298, 0.9078], ["Si", 0.5787, 0.9436, 0.3864], ["O", 0.0924, 0.352, 0.0156], ["La", 0.4262, 0.7064, 0.0276], ["O", 0.7629, 0.6573, 0.2613], ["O", 0.8632, 0.7891, 0.8883], ["La", 0.0896, 0.9197, 0.1827], ["N", 0.6553, 0.9614, 0.8206], ["O", 0.827, 0.502, 0.6071], ["Si", 0.4867, 0.8334, 0.595], ["N", 0.7605, 0.3396, 0.7891], ["O", 0.947, 0.6182, 0.006], ["N", 0.2542, 0.9661, 0.9022], ["O", 0.8056, 0.8284, 0.4132], ["N", 0.9991, 0.0382, 0.5515], ["O", 0.206, 0.0106, 0.3993], ["Si", 0.7362, 0.1726, 0.3763], ["N", 0.8278, 0.8819, 0.6422], ["O", 0.3606, 0.1185, 0.5273], ["O", 0.6554, 0.061, 0.3789], ["O", 0.5436, 0.45, 0.3], ["O", 0.1644, 0.6122, 0.2516], ["Si", 0.7766, 0.9797, 0.7533], ["Si", 0.9129, 0.537, 0.7132], ["Si", 0.6675, 0.5286, 0.0488], ["Si", 0.4565, 0.1455, 0.8702], ["N", 0.4367, 0.3055, 0.1409], ["O", 0.9206, 0.2539, 0.9063], ["Si", 0.3435, 0.0611, 0.4035], ["Si", 0.7597, 0.7928, 0.2868], ["O", 0.0093, 0.0757, 0.3111], ["Si", 0.6021, 0.966, 0.948], ["O", 0.6228, 0.4812, 0.4999], ["Si", 0.8376, 0.6612, 0.9325], ["O", 0.7155, 0.6538, 0.0063], ["O", 0.6498, 0.2779, 0.39], ["O", 0.3726, 0.1575, 0.3115], ["Si", 0.3403, 0.2118, 0.1859], ["Si", 0.8901, 0.1381, 0.5928], ["O", 0.1281, 0.2147, 0.4375], ["Si", 0.9752, 0.9041, 0.6216], ["O", 0.0051, 0.6308, 0.6703], ["N", 0.6252, 0.8636, 0.27], ["O", 0.4611, 0.122, 0.7322], ["O", 0.983, 0.1602, 0.1003], ["O", 0.6401, 0.456, 0.9325], ["O", 0.5261, 0.7515, 0.6998], ["O", 0.3224, 0.1846, 0.8888], ["Si", 0.1974, 0.8438, 0.965], ["O", 0.6816, 0.0284, 0.0616], ["O", 0.8073, 0.8621, 0.1699], ["O", 0.8091, 0.1757, 0.2528], ["Si", 0.3398, 0.9916, 0.0231], ["Si", 0.8996, 0.3125, 0.7768], ["La", 0.109, 0.5438, 0.0308], ["O", 0.0015, 0.3011, 0.2793], ["O", 0.7786, 0.455, 0.3501], ["O", 0.0373, 0.6128, 0.4422], ["Si", 0.0859, 0.081, 0.4374], ["O", 0.7158, 0.6852, 0.5561], ["N", 0.7619, 0.4546, 0.1244], ["N", 0.8193, 0.5723, 0.8196], ["O", 0.235, 0.0853, 0.7069], ["Si", 0.2598, 0.5277, 0.3129]]}, "structure_after_r2scan": {"lattice_angstrom": [[11.388, -0.223, 0.219], [-0.223, 11.949, 0.095], [0.219, 0.095, 11.588]], "sites_fractional": [["Si", 0.7412, 0.8171, 0.5395], ["O", 0.302, 0.1047, 0.1088], ["O", 0.9824, 0.4291, 0.7479], ["Si", 0.6821, 0.9043, 0.139], ["Si", 0.371, 0.0547, 0.6521], ["Si", 0.0681, 0.6884, 0.555], ["O", 0.5323, 0.5426, 0.1114], ["Si", 0.9655, 0.8864, 0.8679], ["Si", 0.0375, 0.6424, 0.305], ["O", 0.2229, 0.2658, 0.2251], ["Si", 0.8143, 0.5298, 0.2363], ["O", 0.2238, 0.7156, 0.9493], ["O", 0.4448, 0.6154, 0.8759], ["Si", 0.9494, 0.1856, 0.2332], ["Si", 0.6443, 0.4112, 0.3879], ["Si", 0.6899, 0.5534, 0.5913], ["O", 0.778, 0.0825, 0.6688], ["O", 0.4399, 0.956, 0.3781], ["Si", 0.3359, 0.639, 0.543], ["O", 0.3413, 0.4981, 0.2088], ["O", 0.5899, 0.8465, 0.0454], ["O", 0.2041, 0.6733, 0.575], ["N", 0.6078, 0.8802, 0.5214], ["Si", 0.6998, 0.4712, 0.8121], ["O", 0.3342, 0.57, 0.424], ["O", 0.108, 0.1508, 0.897], ["La", 0.7109, 0.2709, 0.9999], ["O", 0.8843, 0.9935, 0.8413], ["O", 0.9596, 0.5494, 0.2349], ["N", 0.4736, 0.0264, 0.9673], ["O", 0.941, 0.2361, 0.6676], ["O", 0.1755, 0.424, 0.3712], ["N", 0.6099, 0.5372, 0.7191], ["O", 0.3931, 0.9221, 0.6408], ["Si", 0.2263, 0.0976, 0.8444], ["Si", 0.4677, 0.4328, 0.1879], ["O", 0.4148, 0.7498, 0.511], ["O", 0.041, 0.8185, 0.5309], ["N", 0.0506, 0.8766, 0.9832], ["O", 0.3885, 0.5748, 0.6519], ["Si", 0.1373, 0.3018, 0.3292], ["O", 0.8366, 0.1795, 0.471], ["O", 0.0404, 0.8856, 0.7417], ["N", 0.2793, 0.8742, 0.0927], ["Si", 0.4892, 0.6162, 0.7429], ["Si", 0.0355, 0.2354, 0.9768], ["O", 0.013, 0.7665, 0.2666], ["O", 0.5685, 0.2232, 0.8974], ["Si", 0.5812, 0.9404, 0.3891], ["O", 0.0934, 0.3538, 0.0086], ["La", 0.4188, 0.7084, 0.0336], ["O", 0.7644, 0.6571, 0.2643], ["O", 0.8645, 0.7861, 0.8771], ["La", 0.07, 0.9236, 0.1764], ["N", 0.6503, 0.9452, 0.824], ["O", 0.822, 0.5065, 0.6041], ["Si", 0.4852, 0.8293, 0.6003], ["N", 0.7563, 0.346, 0.794], ["O", 0.9497, 0.6242, 0.9987], ["N", 0.256, 0.9734, 0.9052], ["O", 0.8138, 0.8264, 0.4118], ["N", 0.9972, 0.0399, 0.5505], ["O", 0.2072, 0.017, 0.398], ["Si", 0.733, 0.1744, 0.3796], ["N", 0.828, 0.8763, 0.6416], ["O", 0.376, 0.11, 0.5239], ["O", 0.6533, 0.0611, 0.3794], ["O", 0.5396, 0.442, 0.3057], ["O", 0.1725, 0.6144, 0.2578], ["Si", 0.774, 0.9697, 0.7521], ["Si", 0.9095, 0.5378, 0.709], ["Si", 0.6649, 0.5332, 0.05], ["Si", 0.4666, 0.1385, 0.8665], ["N", 0.4516, 0.3069, 0.1343], ["O", 0.9191, 0.2563, 0.9014], ["Si", 0.3512, 0.0582, 0.3997], ["Si", 0.7656, 0.7896, 0.2878], ["O", 0.0099, 0.0823, 0.3086], ["Si", 0.6031, 0.9629, 0.9545], ["O", 0.6161, 0.4771, 0.5044], ["Si", 0.8391, 0.6617, 0.9262], ["O", 0.7138, 0.6564, 0.0044], ["O", 0.6474, 0.2762, 0.3985], ["O", 0.3873, 0.1519, 0.3046], ["Si", 0.35, 0.2129, 0.1844], ["Si", 0.8873, 0.1355, 0.5925], ["O", 0.128, 0.2158, 0.4401], ["Si", 0.9782, 0.9054, 0.6177], ["O", 0.9983, 0.64, 0.6692], ["N", 0.6328, 0.8616, 0.2757], ["O", 0.4726, 0.1066, 0.73], ["O", 0.9829, 0.1648, 0.097], ["O", 0.6311, 0.4574, 0.939], ["O", 0.5195, 0.7486, 0.7062], ["O", 0.3329, 0.1832, 0.8832], ["Si", 0.1959, 0.8491, 0.9666], ["O", 0.691, 0.0211, 0.0623], ["O", 0.8157, 0.8579, 0.1656], ["O", 0.8074, 0.1821, 0.2524], ["Si", 0.3367, 0.9975, 0.0289], ["Si", 0.8956, 0.3158, 0.772], ["La", 0.1044, 0.5416, 0.0313], ["O", 0.006, 0.3018, 0.2772], ["O", 0.777, 0.4548, 0.3499], ["O", 0.028, 0.6195, 0.4423], ["Si", 0.0871, 0.0844, 0.4344], ["O", 0.7083, 0.6836, 0.5521], ["N", 0.7607, 0.4628, 0.123], ["N", 0.8169, 0.5701, 0.8197], ["O", 0.2401, 0.0835, 0.7048], ["Si", 0.259, 0.5261, 0.3201]]}, "run_times": ["r²SCAN and HSE06 on the channel's crystal in our DFT code (8 atoms): 46 s on 16 vCPUs (Intel Xeon).", "melt, quench and vibrations of the glass with PET-MAD, 6 runs (111 atoms): 949 to 2,438 s each on 4 vCPUs (AMD EPYC, Intel Xeon).", "r²SCAN relaxation of the glass in our DFT code, 6 runs (111 atoms): 104 to 341 s each on 16 vCPUs (AMD EPYC, Intel Xeon).", "levels of the glass in our DFT code, once with HSE06 and twice with dielectric-dependent PBE0, 6 runs (111 atoms): 205 to 1,278 s each on 16 vCPUs (AMD EPYC, Intel Xeon).", "melt and quench of the insulator on the channel with PET-MAD, 10 runs (246 atoms): 539 to 1,378 s each on 16 vCPUs (AMD EPYC, Intel Xeon).", "r²SCAN relaxation of the stack in our DFT code, 10 runs (246 atoms): 223 to 538 s each on 16 vCPUs (AMD EPYC, Intel Xeon)."]}